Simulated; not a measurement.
{"formula": "C17H15CdNO6", "space_group": "C2/c", "property": "vacancy", "of": {"defect": "Cd vacancy", "charge": 0}, "method": {"name": "r²SCAN+rVV10 supercell, relaxed in a fixed cell", "program": "dft", "known_error": "In 25 pure metals the vacancy's energy was 0.3 eV from the measured one on average and up to 1.1 eV off, and five vacancies other than O's in compounds with a gap were 0.2 to 1.1 eV too low; no alloy or metallic compound was checked, and of magnetic compounds only two oxides, whose O vacancies were 0.3 and 0.9 eV too high."}, "notes": ["Only the neutral defect was calculated, though in a crystal with a gap a charged one may cost less.", "The remaining notes are on the crystal's structure and ground state.", "The gap in r²SCAN+rVV10 is typically 20 to 30% too narrow, by our tests."], "structure": {"cell": {"a": 10.053, "b": 20.693, "c": 7.569, "beta": 107.81}, "sites": [["N", "4e", 0, 0.2457, 0.25], ["H", "4e", 0, 0.8518, 0.25], ["H", "8f", 0.0226, 0.256, 0.5958], ["H", "8f", 0.0243, 0.453, 0.5953], ["H", "8f", 0.1355, 0.4135, 0.9135], ["H", "8f", 0.1364, 0.2963, 0.9134], ["H", "8f", 0.2048, 0.0295, 0.2151], ["H", "8f", 0.2142, 0.2413, 0.3188], ["H", "8f", 0.2253, 0.1223, 0.3326], ["Cd", "4e", 0, 0.3556, 0.25], ["C", "4e", 0, 0.0396, 0.25], ["C", "4e", 0, 0.1105, 0.25], ["C", "4e", 0, 0.9041, 0.25], ["C", "8f", 0.0213, 0.4118, 0.8545], ["C", "8f", 0.0222, 0.2976, 0.8542], ["C", "8f", 0.1146, 0.0051, 0.2326], ["C", "8f", 0.1157, 0.0621, 0.7342], ["C", "8f", 0.12, 0.2124, 0.2893], ["C", "8f", 0.1244, 0.1458, 0.2925], ["C", "8f", 0.2428, 0.0969, 0.7223], ["O", "8f", 0.0298, 0.3545, 0.5799], ["O", "8f", 0.1619, 0.4363, 0.3128], ["O", "8f", 0.2464, 0.3433, 0.2469]], "relaxed_in": "r²SCAN+rVV10", "starting_structure": "a measured one from the Crystallography Open Database"}, "values": {"formation_energy_with_its_atom_put_in_its_element_eV": null, "element_as": null, "change_of_net_moment_muB": null}, "ground_state": {"method": "r²SCAN+rVV10", "program": "dft", "energy_above_hull_meV_per_atom": 193, "magnetic_order": "none"}, "notes_on_the_results": {"notes": ["Its energy isn't settled. Of the 104 atoms over 5.0 Å away, it moves 2 by more than the 0.5 Å that is allowed. The largest such move is H's 0.69 Å, so the supercell may be too small for it, or the crystal unstable. In a supercell of 160 atoms that repeats every 10.1 Å, the calculation gave 6.28 eV for the vacancy, against hcp Cd (space group P6_3/mmc). The cell's net moment changed by 2.00 μB. A lone vacancy's energy in this crystal may be very different, so nothing here counts as a value. A learned potential (PET-OMat) gave DFT its first guess. Four further starting structures for DFT had a new bond between two of the vacancy's anions. Those gave no clearly lower form."]}, "run_times": {"this_property": ["Choice of a supercell: 2 s on 16 vCPUs (AMD EPYC).", "The learned potential PET-OMat, relaxations of a supercell with a vacancy (159 atoms, 1 defect position): 13 min on 16 vCPUs (AMD EPYC).", "r²SCAN+rVV10 relaxation in a fixed cell, 15 runs (5 k-points): from 60 s (160 atoms, 10 steps) to 6.5 min (159 atoms, spin-polarised, 28 steps) on 16 vCPUs (AMD EPYC), summing to 37 min.", "r²SCAN+rVV10 single point, 33 runs: from 8 s (80 atoms, 10 k-points) to 2.5 min (159 atoms, 5 k-points, spin-polarised) on 16 vCPUs (AMD EPYC), summing to 30 min.", "Together these used 21 vCPU-hours.", "Its runs, timed or not, include those on the perfect crystal, but not any shared ones behind its element's energy."]}}